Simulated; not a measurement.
{"formula": "Sc2VTe4", "space_group": "Cm", "property": "band gap and magnetic moments under pressure", "method": {"name": "r²SCAN+rVV10, from cells of slightly less and more volume with the shape and atoms relaxed, at 0 K", "program": "dft", "known_error": "In our tests of r²SCAN on nine mostly stiff crystals without moments, the gap's dE/d ln V was on average 1.0 eV from the measured one and its dE/dP 7 meV per GPa, though a soft crystal's error per GPa can be many times that, and those tests say nothing of a magnet's slopes."}, "notes": ["The slopes leave out spin–orbit coupling, which can change them.", "The remaining notes are on the crystal's structure and ground state.", "Without a U, the gap in r²SCAN+rVV10 of a compound with moments on an open d shell can be several times too narrow.", "With spin–orbit coupling a gap in r²SCAN+rVV10 is usually too narrow, so it needn't be nearer the real one than the gap without.", "r²SCAN+rVV10 can choose the wrong magnetic order, or give one to a crystal that really has none."], "structure": {"cell": {"a": 14.959, "b": 4.059, "c": 7.108, "beta": 117.18}, "sites": [["Sc", "2a", 0, 0, 0], ["Sc", "2a", 0.2602, 0, 0.2872], ["V", "2a", 0.5125, 0, 0.5727], ["Te", "2a", 0.139, 0, 0.8323], ["Te", "2a", 0.3717, 0, 0.7386], ["Te", "2a", 0.6246, 0, 0.3267], ["Te", "2a", 0.8949, 0, 0.2702]], "relaxed_in": "r²SCAN+rVV10", "starting_structure": "a calculated one, made by putting other elements into a structure from the Materials Project or the Crystallography Open Database and relaxing it with the learned potential PET-OMat"}, "values": {"gap_slope_with_pressure_meV_per_GPa": -44.5, "gap_slope_with_log_volume_eV": 2.22, "least_direct_gap_slope_with_log_volume_eV": 2.07, "log_moment_slope_with_log_volume": 0.22, "hydrostatic_bulk_modulus_GPa": 49.9}, "ground_state": {"method": "r²SCAN+rVV10", "program": "dft", "energy_above_hull_meV_per_atom": 11, "band_gap_eV": 0.57, "band_gap_with_spin_orbit_eV": 0.29, "magnetic_order": "antiferromagnetic"}, "notes_on_the_results": {"notes": ["With 2% less and more volume (steps of 0.02 in ln V), and the shape and atoms relaxed, in the same magnetic order, the pressure changes by +1.04 and −0.95 GPa, which is a bulk modulus of 49.9 GPa. Each 1% of volume changes a by 0.33%, b by 0.36% and c by 0.36%, and the angles too.", "The r²SCAN+rVV10 gap changes by −46 meV when squeezed and by +43 meV when stretched, so dE/d ln V is 2.22 eV and dE/dP is −44.5 meV per GPa.", "The least direct gap changes by −43 meV when squeezed and by +40 meV when stretched, so its dE/d ln V is 2.07 eV and its dE/dP is −41.6 meV per GPa.", "The integral of the spin density's size, which is 0.46 μB per atom, changes by −0.45% when squeezed and by +0.43% when stretched, so d ln m/d ln V is 0.22."]}, "run_times": {"this_property": ["r²SCAN+rVV10 relaxation in a fixed cell, 9 runs (14 atoms, 120 k-points, spin-polarised): from 43 s (1 step) to 1.7 min (4 steps) on 16 vCPUs (AMD EPYC), summing to 12 min.", "r²SCAN+rVV10 single point with band energies, 3 runs (14 atoms, 120 k-points, spin-polarised): from 46 s to 66 s (both of those: bands at 49 k-points) on 16 vCPUs (AMD EPYC), summing to 2.7 min.", "Together these used 3.8 vCPU-hours."]}}